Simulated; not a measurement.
{"formula": "CsV2Br8", "space_group": "P-1", "property": "electric field gradients and quadrupole couplings", "method": {"name": "r²SCAN+U+rVV10 (U = 1 eV on V)", "program": "dft", "known_error": "In our tests on 74 crystals, none a known magnet or with a U, 83 quadrupole couplings lay typically 10% from the measured ones, but small ones can be far off, and in four salts with nearly degenerate d orbitals Fe's Mössbauer splittings were mostly 1.6 to 3 times too large."}, "notes": ["The gradients are for atoms at rest. Vzz is the tensor's principal value of largest size. A coupling is the size of eQVzz/h, for the isotope's tabulated quadrupole moment Q (Stone, IAEA, INDC(NDS)-0833, 2021). A site's number counts its element's sites in the structure's order.", "The gradients are those of the magnetic state, whose order, uneven filling of the orbitals or slight distortion can give a site a gradient or an asymmetry that the structure's symmetry forbids. Where it makes a site's atoms differ, the largest is given. An NQR line leaves out the hyperfine field of that order, which would split it.", "The remaining notes are on the crystal's structure and ground state.", "r²SCAN+U+rVV10 can choose the wrong magnetic order, or give one to a crystal that really has none.", "With a U, an order of the d orbitals can distort a crystal far more than it really does."], "caution": "Some of these results are doubtful; see the notes after them.", "structure": {"cell": {"a": 6.701, "b": 6.754, "c": 8.643, "alpha": 75.17, "beta": 82.76, "gamma": 80.25}, "sites": [["Cs", "1a", 0, 0, 0], ["V", "2i", 0.2296, 0.3542, 0.3092], ["Br", "2i", 0.1004, 0.5708, 0.774], ["Br", "2i", 0.2267, 0.1106, 0.5532], ["Br", "2i", 0.3285, 0.6634, 0.3207], ["Br", "2i", 0.4388, 0.2169, 0.1107]], "relaxed_in": "r²SCAN+U+rVV10 (U = 1 eV on V)", "starting_structure": "a calculated one from the Alexandria database"}, "values": {"sites": {"Cs": {"Vzz_1e21_V_per_m2": 1.76, "asymmetry": 0.58, "isotope": "133Cs", "quadrupole_coupling_size_MHz": 0.146, "highest_NQR_line_MHz": 0.03}, "V": {"Vzz_1e21_V_per_m2": 2.95, "asymmetry": 0.71, "isotope": "51V", "quadrupole_coupling_size_MHz": 3.71, "highest_NQR_line_MHz": 0.752}, "Br1": {"Vzz_1e21_V_per_m2": 18.1, "asymmetry": 0.46, "Vzz_axis": "towards a neighbouring V", "isotope": "79Br", "quadrupole_coupling_size_MHz": 135, "highest_NQR_line_MHz": 70.0}, "Br2": {"Vzz_1e21_V_per_m2": 17.1, "asymmetry": 0.51, "Vzz_axis": "towards a neighbouring V", "isotope": "79Br", "quadrupole_coupling_size_MHz": 128, "highest_NQR_line_MHz": 66.5}, "Br3": {"Vzz_1e21_V_per_m2": 16.4, "asymmetry": 0.45, "Vzz_axis": "towards a neighbouring V", "isotope": "79Br", "quadrupole_coupling_size_MHz": 122, "highest_NQR_line_MHz": 63.0}, "Br4": {"Vzz_1e21_V_per_m2": 18.7, "asymmetry": 0.34, "Vzz_axis": "towards a neighbouring V", "isotope": "79Br", "quadrupole_coupling_size_MHz": 140, "highest_NQR_line_MHz": 71.1}}}, "ground_state": {"method": "r²SCAN+U+rVV10", "program": "dft", "energy_above_hull_meV_per_atom": 86, "magnetic_order": "ferromagnetic", "kind_of_order_is_decided_in_this_method": false}, "notes_on_the_results": {"notes": ["By Löwdin's projections, Br1's p orbital along the axis of Vzz holds 1.65 electrons, and the two across it 1.84 each on average; Br2's p orbital along the axis of Vzz holds 1.64 electrons, and the two across it 1.85 each on average; Br4's p orbital along the axis of Vzz holds 1.65 electrons, and the two across it 1.86 each on average. These counts move charge from anions to cations, so they compare only between sites with like neighbours, and to about 0.03 electron. In our tests such counts followed large changes of a gradient, but not always those of about 10%.", "At Cs and V, a coarser mesh of k-points may change the gradient by up to a quarter, or by 0.04 × 10²¹ V/m² where it is small.", "The remaining notes are on the crystal's structure and ground state.", "The crystal's relaxation moved far from the starting structure.", "The crystal's relaxation began in space group C2/m with 11 atoms in the primitive cell, and didn't keep that symmetry.", "The magnetic order is undecided, since the lowest states are too close to rank with confidence.", "The electrons with a U may settle in several states, and this is the lowest that a search found in this cell.", "The ground state's Fermi level lies about 0.2 eV below a gap of about 1.3 eV, with 1 hole between them for every 11 atoms.", "The crystal comes out as a metal with its U, which suits insulators: a U favours moments, and an order of charges or orbitals that would open a gap can be missed."]}, "run_times": {"this_property": ["r²SCAN+U+rVV10 single point with electric field gradients, 2 runs (11 atoms, spin-polarised): 1.8 min (270 k-points) and 4.7 min (600 k-points) on 16 vCPUs (Intel Xeon).", "r²SCAN+U+rVV10 single point (11 atoms, 288 k-points, spin-polarised): 2.8 min on 16 vCPUs (Intel Xeon).", "Together these used 2.5 vCPU-hours."]}}